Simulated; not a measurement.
{"formula": "K3Na2ZnF9", "space_group": "P-3m1", "property": "electric field gradients and quadrupole couplings", "method": {"name": "r²SCAN", "program": "dft", "known_error": "In our tests on 74 crystals, none a known magnet or with a U, 83 quadrupole couplings lay typically 10% from the measured ones, but small ones can be far off, and in four salts with nearly degenerate d orbitals Fe's Mössbauer splittings were mostly 1.6 to 3 times too large."}, "notes": ["The gradients are for atoms at rest. Vzz is the tensor's principal value of largest size. A coupling is the size of eQVzz/h, for the isotope's tabulated quadrupole moment Q (Stone, IAEA, INDC(NDS)-0833, 2021). A site's number counts its element's sites in the structure's order.", "The gradients are those of the magnetic state, whose order, uneven filling of the orbitals or slight distortion can give a site a gradient or an asymmetry that the structure's symmetry forbids. Where it makes a site's atoms differ, the largest is given. An NQR line leaves out the hyperfine field of that order, which would split it.", "The remaining notes are on the crystal's structure and ground state.", "Without a U, r²SCAN can turn an insulating oxide or halide with moments into a metal.", "r²SCAN can give a metal moments that are too large, or that the real one lacks, and can choose the wrong order."], "caution": "Some of these results are doubtful; see the notes after them.", "structure": {"cell": {"a": 5.833, "c": 7.41}, "sites": [["K", "1a", 0, 0, 0], ["K", "2d", "1/3", "2/3", 0.3129], ["Na", "2d", "1/3", "2/3", 0.8157], ["Zn", "1b", 0, 0, 0.5], ["F", "3e", 0.5, 0, 0], ["F", "6i", 0.1543, 0.8457, 0.6481]], "relaxed_in": "r²SCAN", "starting_structure": "a calculated one from the Alexandria database"}, "values": {"sites": {"K1": {"Vzz_1e21_V_per_m2": 1.01, "asymmetry": 0.0, "isotope": "39K", "quadrupole_coupling_size_MHz": 1.48, "highest_NQR_line_MHz": 0.738}, "K2": {"Vzz_1e21_V_per_m2": -0.2, "asymmetry": 0.0, "isotope": "39K", "quadrupole_coupling_size_MHz": 0.294, "highest_NQR_line_MHz": 0.147}, "Na": {"Vzz_1e21_V_per_m2": -0.39, "asymmetry": 0.0, "Vzz_axis": "along c", "isotope": "23Na", "quadrupole_coupling_size_MHz": 0.99, "highest_NQR_line_MHz": 0.495}, "Zn": {"Vzz_1e21_V_per_m2": 0.03}, "F1": {"Vzz_1e21_V_per_m2": 8.9, "asymmetry": 0.27}, "F2": {"Vzz_1e21_V_per_m2": 14.3, "asymmetry": 0.01}}}, "ground_state": {"method": "r²SCAN", "program": "dft", "energy_above_hull_meV_per_atom": 45, "magnetic_order": "ferromagnetic"}, "notes_on_the_results": {"notes": ["At K1, K2, Zn, F1 and F2, a coarser mesh of k-points may change the gradient by up to a quarter, or by 0.04 × 10²¹ V/m² where it is small.", "At Zn the asymmetry comes out as 0.00, and 67Zn's coupling and highest NQR line as 0.081 and 0.024 MHz. Only Vzz is given as a value, and it shows only that the gradient is near zero, since in a metal so small a one may be mostly the k-mesh's noise.", "The remaining notes are on the crystal's structure and ground state.", "The Zn ions lie on a symmetry axis and, by a rough count from the net moment, may have their d level partly filled. Uniform strains that split it led to no clearly lower state, but no run started from a Jahn–Teller distortion that alternates from ion to ion. So r²SCAN could have missed a gap that needs such a distortion, or an order of the orbitals or charges.", "The ground state's Fermi level lies about 0.2 eV below a gap of about 7.0 eV, with 2 holes between them for every 15 atoms."]}, "run_times": {"this_property": ["r²SCAN single point with electric field gradients, 2 runs (15 atoms, spin-polarised): 35 s (525 k-points) and 69 s (972 k-points) on 16 vCPUs (Intel Xeon)."]}}